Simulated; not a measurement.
{"formula": "VAsO2Cl", "space_group": "P2_1/m", "property": "band gap", "method": {"name": "HSE06, without phonons or spin–orbit coupling", "program": "dft", "known_error": "In our tests on seven magnetic oxides of Ti or V, HSE06's gap was 0.9 to 2.2 eV wider than the measured one."}, "notes": ["Whether the gap is direct is judged in the zone of the magnetic cell, which is twice as large as the crystal's primitive cell and folds its bands.", "Excitations within a partly filled d shell can absorb light far below this gap.", "The remaining notes are on the crystal's structure and ground state.", "r²SCAN+U can choose the wrong magnetic order, or give one to a crystal that really has none."], "structure": {"cell": {"a": 5.912, "b": 3.748, "c": 7.212, "beta": 105.56}, "sites": [["V", "2e", 0.2066, 0.25, 0.4759], ["As", "2e", 0.1486, 0.25, 0.9072], ["O", "2e", 0.9519, 0.25, 0.0718], ["O", "2e", 0.9703, 0.25, 0.6574], ["Cl", "2e", 0.5469, 0.25, 0.3231]], "relaxed_in": "r²SCAN+U (U = 1 eV on V)", "starting_structure": "a calculated one from the Open Quantum Materials Database"}, "values": {"band_gap_eV": 3.78, "gap_type": "indirect, but nearly direct", "least_direct_gap_eV": 3.81, "sizes_of_the_largest_moments_within_atomic_spheres_μB": {"V": 2.29}}, "ground_state": {"method": "r²SCAN+U", "program": "dft", "energy_above_hull_meV_per_atom": 193, "band_gap_eV": 2.84, "magnetic_order": "antiferromagnetic"}, "run_times": {"this_property": ["HSE06 single point with band energies (20 atoms, 30 k-points, bands at 10 k-points, spin-polarised): 81 s on 16 vCPUs (Intel Xeon)."]}}